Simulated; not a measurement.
{"formula": "Cu3VSe4", "space_group": "P-43m", "property": "large polarons", "method": {"name": "r²SCAN, by Fröhlich's model and Feynman's solution of it, from the band masses, the Born charges and the vibrations at Γ", "program": "dft", "known_error": "In our tests on six simple semiconductors and halides, the electrons' coupling lay within 20% of the value that follows from measurements in five (listed by Devreese, arXiv:cond-mat/0004497) and was half of it in CuCl (whose measured phonon we took from memory), and holes, edges of d or f bands and compounds of Pb, Bi or Po weren't tested."}, "notes": ["Spin–orbit coupling is left out. Where the edge is made of the p, d or f levels of Se, it can change a mass severalfold, and the other values change with the mass.", "Masses are in electron masses, at the polar phonons' energy from each band edge, and α is the Fröhlich coupling. The model leaves out short-range forces, which can trap a carrier whatever its α.", "The remaining notes are on the crystal's structure and ground state.", "r²SCAN puts Cu's and Ag's filled d levels too high, so such a compound's gap is typically 0.6 to 1.1 eV too narrow, and can close."], "caution": "Some of these results are doubtful; see the notes after them.", "structure": {"cell": {"a": 5.582}, "sites": [["Cu", "3c", 0, 0.5, 0.5], ["V", "1b", 0.5, 0.5, 0.5], ["Se", "4e", 0.2572, 0.2572, 0.2572]], "relaxed_in": "r²SCAN", "starting_structure": "a calculated one from the Materials Project"}, "values": {"electron_frohlich_coupling": 0.206, "electron_polaron_binding_meV": 5.1, "electron_polaron_mass_m_e": 1.7, "hole_frohlich_coupling": 0.133, "hole_polaron_binding_meV": 3.3, "hole_polaron_mass_m_e": 0.74, "mean_longitudinal_polar_phonon_meV": 24}, "ground_state": {"method": "r²SCAN", "program": "dft", "energy_above_hull_meV_per_atom": 0, "magnetic_order": "none"}, "notes_on_the_results": {"notes": ["ε∞ is 7.75 and ε₀ is 8.16, and 1/ε∞ − 1/ε₀, as a mean over directions, is 0.00649. The longitudinal polar modes that screen most lie between 17 and 44 meV.", "Electrons, at X: the conductivity mass is 1.7, and α uses ⟨√m⟩² = 1.7. Summed over the polar modes, α is 0.21, and with a mean phonon of 24 meV the length √(ħ/2mω) is 9.5 Å. The polaron is bound by 5.1 meV, and its mass is 1.7. Another valley, 0.10 eV further from the gap, is left out.", "Holes, at R: the conductivity mass is 0.72, and α uses ⟨√m⟩² = 0.72, over 3 bands. Summed over the polar modes, α is 0.13, and with a mean phonon of 24 meV the length √(ħ/2mω) is 14.7 Å. The polaron is bound by 3.3 meV, and its mass is 0.74. By direction and band, the masses run from about 0.44 to 2.5 or more, so one mass stands for them only roughly.", "With so narrow a calculated gap, ε∞ and a light band's mass can be far off, and the polarons' values with them."]}, "run_times": {"this_property": ["r²SCAN DFPT Γ-point phonons, permittivity and Born charges with their ground state (8 atoms, 128 k-points, 360-point k-mesh for the field's response in a reduced basis): 4.4 min on 16 vCPUs (Intel Xeon).", "r²SCAN single point with band energies, 5 runs (8 atoms, 128 k-points): from 7 s (bands at 2 k-points) to 38 s (bands at 56 k-points) on 4 vCPUs, summing to 1.7 min.", "Together these used 77 vCPU-minutes."]}}